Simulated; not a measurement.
{"formula": "Ca7Al3N2", "space_group": "Cmmm", "property": "orbital make-up of the electronic states", "method": {"name": "r²SCAN, with Löwdin's projections of the states", "program": "our DFT code", "known_error": "In our tests on 61 crystals, our DFT code and VASP agreed within 0.05 eV on a centre and 1 point on a share nine times in ten, but another choice of orbitals often changes a share by 10 to 60% of itself, and typically moves a centre by 0.1 eV, or by 0.3 for an early metal's d and 0.7 for a metal's p."}, "notes": ["Our DFT code projects the states on free atoms' orbitals, made orthogonal by Löwdin's method, and our own script averages over energy, so counts and shares are approximate.", "A shell's centre is the mean energy of the middle 80% of its filled states, over all its element's atoms, and its marks are the means around their 10% and 90% points. Its count includes its share of the bonds, so a formally empty shell has one too.", "What a shell has below the lowest energy that is counted, as in the 2s bands of N, O and F, is left out, so its count can be short.", "Energies are from the Fermi level, and states are counted down to −12 eV. A shell may have gaps between its marks, so its centre is a mean and needn't be a level. Weight in a distant band can pull a mark far out, and the centre too.", "Densities of states are of both spins, and are converged to about 5%, except beside narrow peaks and in dips. Those at the Fermi level are averaged over about 0.1 eV, so beside a steep edge they take in its tail.", "The rest of the states lies in shells that aren't named, such as most elements' outer s, or in no orbital, as between the atoms. Most metals' empty p shells aren't projected on, so their neighbours' counts and shares take in part of that weight.", "The empty d shell of Ca is projected on for the shares, and not for the counts.", "The d shell of Ca is wide enough to take in part of the neighbours' states, so its weight at the Fermi level can be too high."], "structure": {"cell": {"a": 4.781, "b": 24.349, "c": 4.916}, "sites": [["Ca", "2a", 0, 0, 0], ["Ca", "4i", 0, 0.1978, 0], ["Ca", "4i", 0, 0.3994, 0], ["Ca", "4j", 0, 0.101, 0.5], ["Al", "2c", 0.5, 0, 0.5], ["Al", "4j", 0, 0.2828, 0.5], ["N", "4i", 0, 0.103, 0]], "relaxed_in": "r²SCAN", "starting_structure": "a calculated one, made by putting other elements into a structure from the Materials Project or the Crystallography Open Database and relaxing it with the learned potential PET-OMat"}, "values": {"filled_shells": {"Al 3p": {"electrons_per_atom": 3.1, "centre_eV": -1.07, "lower_mark_eV": -3.3, "upper_mark_eV": -0.2}, "N 2p": {"electrons_per_atom": 4.9, "centre_eV": -1.9, "lower_mark_eV": -2.7, "upper_mark_eV": -1.1}}, "states_at_the_fermi_level_per_eV_per_atom": 0.46, "mean_states_per_eV_per_atom_in_ranges_from_the_fermi_level": {"−1.5 to 0 eV": 0.67, "−0.3 to 0 eV": 0.58, "0 to 0.3 eV": 0.42, "0 to 1.5 eV": 0.24}, "shares_at_the_fermi_level_percent": {"Al 3p": 50, "Ca 3d": 40, "N 2p": 3, "the rest": 7}, "states_at_the_fermi_level_per_eV_per_atom_of_its_element": {"Ca 3d": 0.31, "Al 3p": 0.91, "N 2p": 0.092}}, "ground_state": {"method": "r²SCAN", "program": "our DFT code", "energy_above_hull_meV_per_atom": 27, "magnetic_order": "none"}, "notes_on_the_results": {"notes": ["Within 1.5 eV of the Fermi level the density of states, per eV and atom and averaged over about 0.1 eV, is highest (0.89) at −1.40 eV. It stays above half of that from −2.83 to +0.08 eV, which reaches beyond those 1.5 eV. Within 1.5 eV of the Fermi level it is lowest (0.082) at +1.00 eV."]}, "run_times": {"this_property": ["Our DFT code, r²SCAN single point with density of states, 2 runs (12 atoms, 448 k-points, 14×14×14 k-mesh for the density of states): 44 to 55 s each on 16 vCPUs (AMD EPYC).", "Of these, the runs added for the analysis of the shells (methods run: r²SCAN) used 15 vCPU-minutes.", "Of these, the runs added for the analysis of the Fermi level (methods run: r²SCAN) used 12 vCPU-minutes.", "A calculation may also rest on runs that weren't added for it."]}}